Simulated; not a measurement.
{"property": "adsorption energy", "adsorbate": "C6H6", "adsorbate_name": "benzene", "adsorbate_formula": "C6H6", "surface": "Ru(0001), with a quarter layer of O in hcp hollows (2×2)", "series": ["Adsorption of substituted benzenes on Ru(0001), with a quarter layer of O in hcp hollows (2×2), changing the substituent", "Adsorption of aromatic rings on Ru(0001), with a quarter layer of O in hcp hollows (2×2), changing the ring", "Adsorption of C6H6 on metals with adsorbed O, changing the metal, with its usual cover of O", "Adsorption of C6H6 on the metals, nitrides and oxides that meet in selective deposition, changing the surface", "Adsorption of C6H6 on Ru(0001), changing how the surface is ended"], "definition": "The energy of the slab with one adsorbate, less those of the relaxed clean slab and the free adsorbate, so that a negative one means binding. It has no zero-point, thermal or spin–orbit term.", "method": "Plane-wave PAW DFT, with a dipole correction and Gaussian smearing of 0.2 eV, extrapolated to none. r²SCAN+rVV10 relaxed the slabs at a cutoff of 570 eV with a shifted 2×2 mesh, and their energies are single points with a shifted 3×3 mesh. rev-vdW-DF2 and vdW-DF2 each relaxed the lowest structure and its references again, with no search of its own (so a looser form may be lower in it) and with the slab scaled to its own lattice, at 510 eV (570 for vdW-DF2). The free adsorbate is in a box, at Γ with 0.01 eV of smearing, relaxed from a conformer that the learned potential OrbMol chose. The DFT code's cutoffs are the middle of a smooth edge, and its single points have its search for lower electronic states. The slab's runs have no spin.", "slab": "The slab was cut from the bulk crystal, with 4 atomic layers. The lowest 2 are held at the bulk's places. Its cell has 64 Ru and 4 O, and one adsorbate on one side, which is 0.99 per nm².", "search": "The learned potential PET-MAD with D3 and another learned potential proposed poses from 240 starts and 62 further moves. DFT took a few steps in 10 trials, and went on to relax 2. The search was for the whole molecule, and didn't look for its reactions, whose products may lie much lower. Starts were put in contact, so a barrier may lie between the gas and a structure here.", "known_errors": "This sort of face wasn't checked against measurements. On others r²SCAN+rVV10 mostly bound small adsorbates too strongly, with mean errors of 23% for atoms, radicals and CO on bare metals, 31% for other molecules there and 41% on bare conducting compounds. Against the RPA on its own structures, on Cu, Ru, Mo and TiN, r²SCAN+rVV10 bound molecules more strongly by 0.42 eV on average (44%, in 38 cases), and atoms and radicals by 0.45 eV (12%, in 17). rev-vdW-DF2 did so by 21% and 13%. In 70 random cases, two searches that were at least as thorough as this one differed by over 0.05 eV in five (by up to 1.2 eV, or about 50%), and in a sixth only one of them found a minimum with the molecule whole. So a lower structure is missed in a few per cent or more. In 25 cases, 1.3 to 2 times the area moved the energy by 0.02 eV on average (1%), and 0.19 at most. On ten metallic faces two more held layers moved CO's and O's energies by 0.06 eV on average (2%), and by 0.13 at most.", "adsorption_energy_eV": {"r²SCAN+rVV10": -1.16, "rev-vdW-DF2": -0.92, "vdW-DF2": -0.52}, "agreement": "The 3 functionals agree on the sign. They span 0.64 eV, or 55% of r²SCAN+rVV10's value.", "log10_of_the_desorption_rate_per_s": {"about": "Only an estimate, which takes the binding energy for the barrier. Its prefactor of 1e16 per second is assumed, and could be off by two or three powers of ten. Each 0.1 eV of error in the energy is about another, and r²SCAN+rVV10 mostly binds too strongly, so the true rate is probably higher, and may lie outside the range. A reaction may come first.", "150 °C": {"r²SCAN+rVV10": 2, "range_over_the_functionals": [2, 10]}, "300 °C": {"r²SCAN+rVV10": 6, "range_over_the_functionals": [6, 11]}}, "in_r²SCAN+rVV10": {"geometry": {"about": "A bond here is a distance within 0.4 Å of the sum of two covalent radii, or 0.3 Å with H.", "binding": "6 of its C are each bonded to 1 Ru of the surface.", "bonds_to_the_surface": {"adsorbate C (which had bonds to 2 C and 1 H) to surface Ru (which had 1 O among its neighbours)": {"ang": [2.21, 2.21, 2.21, 2.21, 2.22, 2.22], "bond_index_ICOBI": [0.39, 0.39, 0.39, 0.39, 0.38, 0.38]}}, "height_of_its_lowest_C_over_the_outermost_O_ang": 1.15, "its_most_changed_bonds_free_and_adsorbed_ang": {"C–C": [[1.39, 1.439], [1.39, 1.439], [1.39, 1.439], [1.39, 1.422]]}, "largest_move_in_the_slab_but_for_H_ang": {"O": 0.33}, "shortest_distance_to_its_periodic_images_ang": 5.86}, "parts_of_the_energy_eV": {"straining_the_slab": 1.4, "straining_the_adsorbate": 0.71, "between_its_periodic_images_without_the_slab": 0.0, "joining_the_two_in_those_shapes": -3.27}, "rVV10's_term_within_the_whole_eV": -0.74, "bader_charges_e": {"net_on_the_adsorbate's_atoms": -0.16, "at_its_closest_bonds_before_and_after": {"adsorbate C (which had bonds to 2 C and 1 H)": [-0.01, -0.09], "surface Ru (which had 1 O among its neighbours)": [0.24, 0.31]}}, "dipole_of_the_free_adsorbate_debye": 0.0, "work_function_clean_and_covered_eV": [5.29, 4.26], "d_band_centre_of_the_clean_site_from_the_fermi_level_eV": {"Ru": -1.81}, "other_relaxed_structures": [{"binding": "Its C is near enough to the surface's Ru for a long or partial bond.", "closest_bonds": ["adsorbate C (which had bonds to 2 C and 1 H) to surface Ru, 2.73 Å"], "energy_from_the_same_zero_eV": -0.88}], "structure": {"about": "In Å, from the slab's nearest atom, with z along the outward normal.", "cell_ang": [[10.788, 0.0, 0.0], [-5.394, 9.343, 0.0], [0.0, 0.0, 28.0]], "adsorbate": ["C -0.72 2.81 2.07", "C -1.42 1.58 2.07", "C -0.70 0.34 2.07", "C 0.72 0.34 2.07", "C 1.44 1.59 2.07", "C 0.72 2.82 2.07", "H -1.23 3.71 2.38", "H -2.46 1.57 2.38", "H -1.23 -0.55 2.39", "H 1.25 -0.55 2.38", "H 2.47 1.58 2.39", "H 1.23 3.72 2.39"], "nearest_atoms_of_the_slab": ["Ru 0.00 0.00 0.00", "Ru 1.37 2.38 0.00", "Ru -1.36 2.37 -0.01", "O -2.97 3.30 0.92", "O 2.98 3.30 0.92", "O 0.01 -1.86 0.92", "Ru 2.71 0.02 -0.32", "Ru -2.71 0.02 -0.32", "Ru 0.00 4.71 -0.32", "Ru -2.70 4.81 -0.27", "Ru -4.14 2.31 -0.27", "Ru 4.16 2.31 -0.27", "Ru 1.45 -2.38 -0.27", "Ru -1.44 -2.38 -0.27", "Ru 2.71 4.81 -0.27"]}}, "as_the_other_functionals_relaxed_it": {"rev-vdW-DF2": {"lattice_longer_by_percent": 0.5, "bond_from_its_C_to_Ru_ang": 2.22}, "vdW-DF2": {"lattice_longer_by_percent": 3.6, "binding": "No atom of it is within bonding distance of the surface, and it has no ordinary hydrogen bond.", "distance_from_its_C_to_Ru_ang": 3.74}}, "orbital_levels_from_the_vacuum_eV": {"about": "An empty level within 1.2 eV of the vacuum is left out.", "r²SCAN+rVV10": {"free_adsorbate": {"highest_filled": -6.51}}}, "runs_below": "They are those on the slab with its adsorbate, and any that ran out of memory. The references' had like inputs, and are left out with their warnings. The first steps were stopped after six on purpose, which the DFT code can call a failure.", "run_times": ["relaxations with a learned potential, and not DFT (80 atoms): 35 s on one shared H100.", "search for poses with the learned potential PET-MAD-S 1.6.0 and D3 (80 atoms): 1,374 s on 16 vCPUs (AMD EPYC).", "r²SCAN+rVV10 first steps from several poses in the DFT code, 3 runs (80 atoms): 654 to 1,109 s each on 8 vCPUs (AMD EPYC).", "r²SCAN+rVV10 relaxation (80 atoms): 869 s on 8 vCPUs (AMD EPYC).", "r²SCAN+rVV10 single point, 2 runs (80 atoms): 390 to 732 s each on 8 vCPUs (AMD EPYC).", "rev-vdW-DF2 relaxation (80 atoms): 233 s on 8 vCPUs (AMD EPYC).", "rev-vdW-DF2 single point (80 atoms): 131 s on 8 vCPUs (AMD EPYC).", "vdW-DF2 relaxation (80 atoms): 1,200 s on 8 vCPUs (AMD EPYC).", "vdW-DF2 single point (80 atoms): 148 s on 8 vCPUs (AMD EPYC)."]}